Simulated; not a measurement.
{"formula": "Rb2CdSnBr6", "space_group": "R-3", "property": "effective masses", "method": {"name": "r²SCAN+rVV10 without spin–orbit coupling or phonons, as the bare bands' conductivity masses, averaged over each edge's carriers at 300 K", "program": "The DFT code and BoltzTraP2 26.3.1", "known_error": "In our tests against HSE06 with spin–orbit coupling, r²SCAN's mean masses were 8% off for the electrons of 12 semiconductors and 13% off for the holes of nine, which were mostly too light."}, "notes": ["A carrier's mass is the harmonic mean over directions.", "The distance to the next band is the least at one k-point, among the states within 0.1 eV of the edge.", "Spin–orbit coupling on its heavy atoms can change the masses markedly.", "Coordinates of k are in the reciprocal axes of the conventional cell.", "The remaining notes are on the crystal's structure and ground state.", "The gap of a halide in r²SCAN+rVV10 is typically 25 to 35% too narrow, by our tests."], "structure": {"cell": {"a": 7.987, "c": 18.661}, "sites": [["Rb", "6c", 0, 0, 0.2458], ["Cd", "3a", 0, 0, 0], ["Sn", "3b", 0, 0, 0.5], ["Br", "18f", 0.0128, 0.4349, 0.7492]], "relaxed_in": "r²SCAN+rVV10", "starting_structure": "a calculated one from the Alexandria database"}, "values": {"electron_mass_mₑ": 0.35, "electron_masses_by_direction_mₑ": {"in the ab plane": 0.33, "along c": 0.37}, "electron_density_of_states_mass_mₑ": 0.71, "effective_density_of_conduction_states_at_300_K_per_cm3": 1.5e+19, "conduction_bottom_at": "zone-boundary point k = (0.5, 0, 0.5)", "distance_to_the_next_conduction_band_eV": 1.92, "hole_mass_mₑ": 0.75, "hole_masses_by_direction_mₑ": {"in the ab plane": 0.74, "along c": 0.77}, "hole_density_of_states_mass_mₑ": 2.4, "effective_density_of_valence_states_at_300_K_per_cm3": 9.5e+19, "valence_top_at": "zone-boundary point k = (0, 0.5, 1)", "distance_to_the_next_valence_band_eV": 1.28}, "ground_state": {"method": "r²SCAN+rVV10", "program": "dft", "energy_above_hull_meV_per_atom": 39, "magnetic_order": "none"}, "run_times": {"this_property": ["r²SCAN+rVV10 single point with band energies (10 atoms, 3×3×3 k-mesh, bands at 30 k-points): 21 s on 4 vCPUs (AMD EPYC).", "r²SCAN+rVV10 single point with band energies, 5 runs (10 atoms, 3×3×3 k-mesh): from 6 s (bands at 216 k-points) to 23 s (bands at 320 k-points) on 16 vCPUs, summing to 49 s.", "BoltzTraP2, band interpolation and Boltzmann transport (10 atoms, 2 bands, 729 irreducible k-points): 16 s on 4 vCPUs (Intel Xeon).", "Together these used 16 vCPU-minutes."]}}